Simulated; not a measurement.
{"formula": "CsMnScS3", "space_group": "Cmcm", "property": "refractive index and optical absorption", "method": {"name": "r²SCAN+rVV10 by independent particles, moved to HSE06's gap, without excitons, local fields, phonons or spin–orbit coupling", "program": "dft", "known_error": "We have no test on magnets, and in our tests on 54 other crystals with direct gaps over 1.2 eV, it missed the refractive index measured below the gap by 3% on average."}, "notes": ["In a magnet one shift for all transitions is crude, and those within an ion's own shell, which colour many such crystals, are missing.", "The onsets share the error of HSE06's gap. In our tests on 44 magnetic insulators of 3d metals, HSE06 missed the measured gap, mostly an edge of absorption, by 0.7 eV on average, and was usually too wide.", "The remaining notes are on the crystal's structure and ground state.", "Without a U, the gap in r²SCAN+rVV10 of a compound with moments on an open d shell can be several times too narrow.", "r²SCAN+rVV10 can choose the wrong magnetic order, or give one to a crystal that really has none."], "values": {"refractive_index_at_long_wavelengths": 2.28, "electronic_permittivity": 5.22, "refractive_index_at_589_nm": 2.44, "refractive_index_at_589_nm_by_polarisation": {"along a": 2.51, "along b": 2.23, "along c": 2.57}, "birefringence_at_long_wavelengths": 0.225, "birefringence_at_589_nm": 0.335, "abbe_number": 9.0, "onset_of_direct_absorption_at_1_per_μm_eV": 2.93, "onset_above_band_gap_eV": 0.15, "onset_of_direct_absorption_at_10_per_μm_eV": 3.14, "direct_absorption_at_589_nm_per_μm": 0, "efficiency_of_an_ideal_solar_cell_0.5_μm_thick_by_direct_absorption_percent": 5.6}, "structure": {"cell": {"a": 3.849, "b": 15.323, "c": 10.172}, "sites": [["Cs", "4c", 0, 0.2614, 0.25], ["Mn", "4c", 0, 0.5403, 0.25], ["Sc", "4a", 0, 0, 0], ["S", "4c", 0, 0.9504, 0.25], ["S", "8f", 0, 0.3885, 0.548]], "relaxed_in": "r²SCAN+rVV10", "starting_structure": "a calculated one from the Alexandria database"}, "ground_state": {"method": "r²SCAN+rVV10", "program": "dft", "energy_above_hull_meV_per_atom": 15, "magnetic_order": "antiferromagnetic"}, "notes_on_the_results": {"notes": ["Every transition is moved up by 1.05 eV, which makes the least direct gap 2.79 eV, as in HSE06. That is also its band gap, to within 0.02 eV.", "The transition across r²SCAN+rVV10's least direct gap is forbidden or nearly so: its Kane energy 2|p|²/m is under 0.01 eV. The first transition at that point whose mean Kane energy is 1 eV or more lies 1.31 eV higher.", "Some polarisation reaches 1 per μm at 2.89 eV, and at 3.09 eV all of them do, a spread of 0.20 eV. By axis, it is first reached at 2.92 eV along a, 3.09 eV along b and 2.89 eV along c.", "Up to 10 eV, the mean ε₂, smoothed by 0.1 eV, has peaks of 5.8 at 3.6 eV, 4.8 at 4.2 eV, 5.6 at 6.9 eV and 4.4 at 8.9 eV.", "Sunlight (AM1.5G) offers 3.3 mA/cm² above the band gap of 2.78 eV, of which a film 500 nm thick on a mirror, with no reflection at its front, absorbs 2.4. With only the radiative loss of a perfect absorber with that gap, a film's efficiency would be 5.6%."]}, "run_times": {"this_property": ["HSE06 single point with band energies (24 atoms, 12 k-points, bands at 8 k-points, spin-polarised): 87 s on 32 vCPUs (Intel Xeon).", "r²SCAN+rVV10 single point with independent-particle optics (24 atoms, 60 k-points, 30-point k-mesh for the optics, 255 bands, k·p interpolation between the k-points, spin-polarised): 4.1 min on 16 vCPUs (Intel Xeon).", "r²SCAN+rVV10 single point with independent-particle optics (24 atoms, 60 k-points, 1 k-point for the optics, 82 empty bands, spin-polarised): 68 s on 16 vCPUs (Intel Xeon).", "Together these used 2.2 vCPU-hours."]}}